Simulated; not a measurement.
{"formula": "CH5MnO4P", "space_group": "Pnma", "property": "relaxed structure and formation energy", "method": {"name": "r²SCAN+rVV10", "program": "dft", "known_error": "On molecular and organic crystals with hydrogen in our tests, none with a Hubbard U, it put 14 formation energies 0.1 eV per atom below their measured enthalpies, and made volumes 5% too small, on average. Its competing phases and elements may have used any of our builds. Put on one zero, their energies agreed within 0.13 meV per atom in nine of ten, but about one magnetic run in fifty ended in another state."}, "notes": ["The hull is built from a list of measured and predicted phases of these elements, in the same method. Most of those were relaxed by a learned potential and then loosely by DFT, which in a few left the potential's cell as it was.", "In our tests the cohesive energies of 22 transition metals missed by 0.4 eV per atom on average, and a compound carries its elements' errors in proportion.", "The formation energy leaves out zero-point energy, which matters with so much hydrogen.", "The groups are judged by their atoms' distances, and leave out bonds to metals.", "A label such as H1 counts that element's sites, in the structure's order.", "Without a U, the gap in r²SCAN+rVV10 of a compound with moments on an open d shell can be several times too narrow.", "r²SCAN+rVV10 can choose the wrong magnetic order, or give one to a crystal that really has none."], "caution": "Some of these results are doubtful; see the notes after them.", "structure": {"cell": {"a": 16.972, "b": 5.778, "c": 4.82}, "sites": [["Mn", "4c", 0.2359, 0.25, 0.1777], ["H", "4c", 0.4645, 0.25, 0.0321], ["H", "8d", 0.018, 0.5969, 0.2178], ["H", "8d", 0.1472, 0.116, 0.7302], ["C", "4c", 0.4547, 0.25, 0.8084], ["P", "4c", 0.3513, 0.25, 0.7391], ["O", "4c", 0.1443, 0.25, 0.8525], ["O", "4c", 0.3381, 0.25, 0.4285], ["O", "8d", 0.186, 0.5362, 0.3839]], "relaxed_in": "r²SCAN+rVV10", "before_relaxation": {"source": "a calculated one from the Materials Project", "space_group": "Pna2_1", "cell": {"a": 17.706, "b": 4.934, "c": 5.889}, "sites": [["Mn", "4a", 0.2367, 0.1673, 0], ["H", "4a", 0.0218, 0.1876, 0.3751], ["H", "4a", 0.0311, 0.2178, 0.6758], ["H", "4a", 0.0425, 0.5107, 0.5001], ["H", "4a", 0.145, 0.7405, 0.8621], ["H", "4a", 0.1469, 0.7309, 0.1289], ["C", "4a", 0.0524, 0.2914, 0.5119], ["P", "4a", 0.1524, 0.2257, 0.4995], ["O", "4a", 0.1431, 0.855, 0.9989], ["O", "4a", 0.165, 0.919, 0.4982], ["O", "4a", 0.187, 0.3698, 0.2869], ["O", "4a", 0.1891, 0.3687, 0.7097]]}}, "values": {"formation_energy_eV_per_atom": -1.294, "energy_above_hull_meV_per_atom": 40, "cohesive_energy_eV_per_atom": 4.44, "band_gap_eV": 3.36, "gap_is_direct": false, "least_direct_gap_eV": 3.48, "density_g_per_cm3": 2.35, "volume_Å3_per_atom": 9.85, "magnetic_order": "antiferromagnetic", "kind_of_order_is_decided_in_this_method": true, "net_moment_μB_per_formula_unit": 0.0, "covalent_groups_of_non_metals_per_formula_unit": {"CH3O3P": 1, "H2O": 1}, "dimensions_of_bonding": 2, "is_polar": false, "nearest_neighbours_Å": {"H–O": 0.97, "H–C": 1.09, "P–O": 1.51, "Mn–O": 2.11}, "neighbours": {"Mn": "6 O (3 at 2.11, 1 at 2.21 and 2 at 2.30 Å) [MnO₆ octahedron, angles 65 to 103°]", "H1 and H2": "1 C at 1.09 Å", "H3": "1 O at 0.97 Å, facing 1 O at 2.00 Å (O–H···O 151°)", "C": "3 H at 1.09 Å and 1 P at 1.79 Å", "P": "3 O (1 at 1.51 and 2 at 1.55 Å) and 1 C at 1.79 Å", "O1": "2 H at 0.97 Å (105° apart) and 1 Mn at 2.21 Å", "O2": "1 P at 1.51 Å and 1 Mn at 2.11 Å (P–O–Mn 133°)", "O3": "1 P at 1.55 Å and 2 Mn at 2.11 and 2.30 Å"}, "shortest_distances_of_other_pairs_Å": {"Mn–Mn": 3.79}, "lowest_mixture_of_other_formulas": [{"formula": "CH4", "space_group": "I-43m", "share_of_atoms": 0.417, "formation_energy_eV_per_atom": -0.258, "structure_is_from": "the Materials Project"}, {"formula": "Mn5(HPO4)2(PO4)2·4H2O", "space_group": "C2/c", "share_of_atoms": 0.271, "formation_energy_eV_per_atom": -1.882, "structure_is_from": "the Materials Project"}, {"formula": "Mn2P2O7", "space_group": "C2/m", "share_of_atoms": 0.229, "formation_energy_eV_per_atom": -2.381, "structure_is_by_analogy": true}, {"formula": "MnH2P2O7", "space_group": "C2/c", "share_of_atoms": 0.083, "formation_energy_eV_per_atom": -2.059, "structure_is_from": "the Materials Project"}], "energy_above_that_mixture_meV_per_atom": 40}, "notes_on_the_results": {"notes": ["DFT reaches this structure both by itself and after a learned potential has taken the relaxation's first steps. No distortion of lower symmetry was looked for, except any that an order of spins or orbitals brings, so the crystal may be unstable against one.", "In a separate calculation of its elastic constants at 0 K, a strain lowered the structure's energy, so it came out mechanically unstable. These values are for it undistorted.", "The crystal's relaxation began in space group Pna2_1 with 48 atoms in the primitive cell, and ended within 0.03 Å of the higher symmetry of space group Pnma.", "Through its 6 O, Mn shares an edge with 1 P, and corners with 4 Mn (Mn–O–Mn 119°) and 3 P. Through its 1 C and 3 O, P shares an edge with 1 Mn, and corners with 3 Mn.", "The strongest bonds, judged by their lengths, form layers, and the shortest contact between those is H–H at 2.46 Å. Between atoms other than H it is C–O at 3.31 Å.", "The formation energy is relative to antiferromagnetic δ-Mn (lower in r²SCAN+rVV10 than its usual form), H₂ molecules, graphite, black P (measured enthalpies usually start from red P or else from white P, which lies higher) and O₂ molecules.", "No other structure of this formula was found to lie lower.", "The band gap is indirect, from the zone-boundary point k = (0, 0.5, 0) to Γ. The least direct gap lies at Γ. Here k is in the reciprocal axes of the conventional cell."]}, "run_times": {"relaxation_and_ground_state": ["The learned potential PET-OMat, first guess at the structure, which DFT may not use (48 atoms): 17 s on 4 vCPUs (AMD EPYC).", "r²SCAN+rVV10 single point, 24 runs (spin-polarised): from 8 s (48 atoms, 18 k-points, light settings) to 24 s (96 atoms, 16 k-points, light settings) on 16 vCPUs (AMD EPYC), summing to 6.2 min.", "r²SCAN+rVV10 relaxation, 6 runs (48 atoms, spin-polarised): from 15 s (18 k-points, 2 steps) to 81 s (18 k-points, 12 steps) on 16 vCPUs (AMD EPYC), summing to 4.7 min.", "r²SCAN+rVV10 single point with band energies, 3 runs (48 atoms, 100 k-points, spin-polarised): from 55 s (bands at 10 k-points) to 88 s (bands at 53 k-points) on 16 vCPUs (AMD EPYC), summing to 3.4 min.", "Together these used 3.8 vCPU-hours."]}}